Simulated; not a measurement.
{"formula": "GdHCl2", "space_group": "P6_3/mmc", "property": "orbital make-up of the electronic states", "method": {"name": "r²SCAN+rVV10, with Löwdin's projections of the states", "program": "our DFT code", "known_error": "In our tests on 61 crystals, our DFT code and VASP agreed within 0.05 eV on a centre and 1 point on a share nine times in ten, but another choice of orbitals often changes a share by 10 to 60% of itself, and typically moves a centre by 0.1 eV, or by 0.3 for an early metal's d and 0.7 for a metal's p."}, "notes": ["Our DFT code projects the states on free atoms' orbitals, made orthogonal by Löwdin's method, and our own script averages over energy, so counts and shares are approximate.", "A shell's centre is the mean energy of the middle 80% of its filled states, over all its element's atoms, and its marks are the means around their 10% and 90% points. Its count includes its share of the bonds, so a formally empty shell has one too.", "r²SCAN puts Gd's filled 4f states about 3 eV too high, and its empty ones too low.", "Energies are from the valence-band top, and states are counted down to −12 eV, or −17 for Gd 5d and Cl 3p. A shell may have gaps between its marks, so its centre is a mean and needn't be a level. Weight in a distant band can pull a mark far out, and the centre too.", "The shares of the highest filled and the lowest empty state are means over any states that are degenerate with them. Those within 0.3 eV can differ, since a flatter band nearby can outweigh that state.", "The rest of the states lies in shells that aren't named, such as most elements' outer s, or in no orbital, as between the atoms. Most metals' empty p shells aren't projected on, so their neighbours' counts and shares take in part of that weight.", "The d shell of Gd is wide enough to take in part of the neighbours' states, so its weight in the filled states can be too high.", "These states are calculated without spin–orbit coupling, which would split Gd 4f.", "The remaining notes are on the crystal's structure and ground state.", "The gap of a halide in r²SCAN+rVV10 is typically 25 to 35% too narrow, by our tests.", "r²SCAN+rVV10 can choose the wrong magnetic order, or give one to a crystal that really has none."], "values": {"filled_shells": {"Gd 5d": {"electrons_per_atom": 1.8, "centre_eV": null, "lower_mark_eV": null, "upper_mark_eV": -0.6}, "Gd 4f": {"electrons_per_atom": 7.1, "centre_eV": -3.29, "lower_mark_eV": -3.4, "upper_mark_eV": -3.0}, "H 1s": {"electrons_per_atom": 1.1, "centre_eV": -1.72, "lower_mark_eV": -3.9, "upper_mark_eV": -0.4}, "Cl 3p": {"electrons_per_atom": 5.4, "centre_eV": -2.24, "lower_mark_eV": -3.5, "upper_mark_eV": -1.2}}, "shares_within_0.3_eV_of_the_valence_band_top_percent": {"Cl 3p": 49, "H 1s": 31, "Gd 5d": 12, "Gd 4f": 6, "the rest": 3}, "shares_within_0.3_eV_of_the_conduction_band_bottom_percent": {"Gd 4f": 96, "Gd 5d": 2, "Cl 3p": 1, "the rest": 1}, "shares_of_the_highest_filled_state_percent": {"Cl 3p": 49, "H 1s": 34, "Gd 4f": 8, "Gd 5d": 4, "the rest": 3}, "shares_of_the_lowest_empty_state_percent": {"Gd 4f": 93, "Gd 5d": 4, "the rest": 2}}, "structure": {"cell": {"a": 3.782, "c": 12.927}, "sites": [["Gd", "2b", 0, 0, 0.25], ["H", "2c", "1/3", "2/3", 0.25], ["Cl", "4f", "1/3", "2/3", 0.6139]], "relaxed_in": "r²SCAN+rVV10", "starting_structure": "a calculated one from the Open Quantum Materials Database"}, "ground_state": {"method": "r²SCAN+rVV10", "program": "our DFT code", "energy_above_hull_meV_per_atom": 0, "magnetic_order": "antiferromagnetic"}, "notes_on_the_results": {"notes": ["Part of Gd 5d lies far down, among the s bands, which pull its lower mark down to −11.2 eV, and can pull its centre too, which comes out at −2.85 eV, so neither is given as a value."]}, "run_times": {"this_property": ["Our DFT code, r²SCAN+rVV10 single point with density of states (16 atoms, 84 k-points, 675-point k-mesh for the density of states, spin-polarised): 43 s on 16 vCPUs (Intel Xeon)."]}}